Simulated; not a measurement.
{"formula": "V5W3O20", "space_group": "P1", "property": "orbital make-up of the electronic states", "method": {"name": "r²SCAN+U (U = 1 eV on V and 3 eV on W), with Löwdin's projections of the states", "program": "our DFT code", "known_error": "In our tests on eleven compounds of Cr to Ni, VASP's U, which acts on other orbitals than our DFT code's, gave the d states 1 to 9 points more of the valence edge, in one made the lowest empty state another band's, and moved the d states' centre up by up to 0.4 eV and the anion's p down by up to 0.6 in the five where those were compared, while another choice of orbitals often changes a share by 10 to 60% of itself."}, "notes": ["Our DFT code projects the states on free atoms' orbitals, made orthogonal by Löwdin's method, and our own script averages over energy, so counts and shares are approximate.", "A shell's centre is the mean energy of the middle 80% of its filled states, over all its element's atoms, and its marks are the means around their 10% and 90% points. Its count includes its share of the bonds, so a formally empty shell has one too.", "What a shell has below the lowest energy that is counted, as in the 2s bands of N, O and F, is left out, so its count can be short.", "Energies are from the valence-band top, and states are counted down to −12 eV. A shell may have gaps between its marks, so its centre is a mean and needn't be a level. Weight in a distant band can pull a mark far out, and the centre too.", "The U lowers the filled states of the shell that it acts on and raises the empty ones, so these figures depend on its size.", "The shares of the highest filled and the lowest empty state are means over any states that are degenerate with them. Those within 0.3 eV can differ, since a flatter band nearby can outweigh that state.", "The rest of the states lies in shells that aren't named, such as most elements' outer s, or in no orbital, as between the atoms. Most metals' empty p shells aren't projected on, so their neighbours' counts and shares take in part of that weight.", "These states are calculated without spin–orbit coupling, which would split W 5d.", "The remaining notes are on the crystal's structure and ground state.", "r²SCAN+U can choose the wrong magnetic order, or give one to a crystal that really has none.", "A U can give moments to a compound with one d electron that really has none, as it does the metal SrVO₃, and VO₂, whose ions really pair."], "caution": "The crystal's structure or ground state is in some doubt; see the notes after the results.", "structure": {"cell": {"a": 3.942, "b": 7.429, "c": 12.673, "alpha": 73.14, "beta": 89.31, "gamma": 89.91}, "sites": [["V", "1a", 0, 0, 0], ["V", "1a", 0.0118, 0.5112, 0.9829], ["V", "1a", 0.0206, 0.0081, 0.4862], ["V", "1a", 0.8245, 0.3417, 0.8028], ["V", "1a", 0.8318, 0.8564, 0.2914], ["W", "1a", 0.8414, 0.8564, 0.7863], ["W", "1a", 0.8494, 0.3599, 0.2839], ["W", "1a", 0.9937, 0.5047, 0.5007], ["O", "1a", 0.3986, 0.8546, 0.7892], ["O", "1a", 0.4048, 0.3576, 0.2916], ["O", "1a", 0.4067, 0.0088, 0.9874], ["O", "1a", 0.4238, 0.3529, 0.7936], ["O", "1a", 0.4251, 0.857, 0.29], ["O", "1a", 0.4179, 0.507, 0.9887], ["O", "1a", 0.4264, 0.0067, 0.4909], ["O", "1a", 0.438, 0.5054, 0.4963], ["O", "1a", 0.9097, 0.0988, 0.8083], ["O", "1a", 0.9094, 0.2671, 0.9533], ["O", "1a", 0.915, 0.5886, 0.8207], ["O", "1a", 0.9122, 0.4328, 0.1404], ["O", "1a", 0.9168, 0.7842, 0.9524], ["O", "1a", 0.9157, 0.9225, 0.6413], ["O", "1a", 0.9227, 0.7666, 0.4573], ["O", "1a", 0.9228, 0.2787, 0.4628], ["O", "1a", 0.9239, 0.5837, 0.3253], ["O", "1a", 0.9273, 0.4377, 0.6468], ["O", "1a", 0.9268, 0.9329, 0.1365], ["O", "1a", 0.926, 0.0974, 0.3239]], "relaxed_in": "r²SCAN+U (U = 1 eV on V and 3 eV on W)", "starting_structure": "a calculated one from the Alexandria database"}, "values": {"filled_shells": {"V 3d": {"electrons_per_atom": 2.9, "centre_eV": -4.0, "lower_mark_eV": -6.3, "upper_mark_eV": -0.4}, "W 5d": {"electrons_per_atom": 3.0, "centre_eV": -5.84, "lower_mark_eV": -7.4, "upper_mark_eV": -3.7}, "O 2p": {"electrons_per_atom": 4.8, "centre_eV": -4.07, "lower_mark_eV": -6.6, "upper_mark_eV": -2.1}}, "shares_within_0.3_eV_of_the_valence_band_top_percent": {"V 3d": 78, "O 2p": 16, "W 5d": 4, "the rest": 2}, "shares_within_0.3_eV_of_the_conduction_band_bottom_percent": {"V 3d": 76, "O 2p": 15, "W 5d": 7, "the rest": 2}, "shares_of_the_highest_filled_state_percent": {"V 3d": 73, "O 2p": 24, "W 5d": 2, "the rest": 2}, "shares_of_the_lowest_empty_state_percent": {"V 3d": 73, "O 2p": 17, "W 5d": 9, "the rest": 2}, "other_spins_edge_below_the_valence_band_top_eV": 1.2, "other_spins_edge_above_the_conduction_band_bottom_eV": 0.05, "top_and_bottom_have_opposite_spins": false}, "ground_state": {"method": "r²SCAN+U", "program": "our DFT code", "energy_above_hull_meV_per_atom": 26, "magnetic_order": "ferromagnetic", "kind_of_order_is_decided_in_this_method": false}, "notes_on_the_results": {"notes": ["The remaining notes are on the crystal's structure and ground state.", "The magnetic order is undecided, since the lowest states are too close to rank with confidence.", "The gap depends on the order: in r²SCAN+U and on the same k-points, another state, with opposed spins and no net moment, has a gap that is 0.13 eV wider.", "The electrons with a U may settle in several states, and this is the lowest that a search found in this cell."]}, "run_times": {"this_property": ["Our DFT code, r²SCAN+U single point with density of states (28 atoms, 96 k-points, 560-point k-mesh for the density of states, spin-polarised): 6.9 min on 16 vCPUs (AMD EPYC)."]}}